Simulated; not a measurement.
{"series": "On the (10-14) face of a dichloride of the CdCl₂ type, a metal atom takes 1 Me₂amd in exchange for the surface's halide", "what_changes": "the compound", "about": "These values are gathered from the members' own records, and the series may have further members that aren't given here. A pair of members is compared in the methods that have both. The methods disagree on it if two put it in opposite orders, each by more than any stated margin, and it's otherwise too close to tell if one is within that margin. Signs are counted likewise. A percentage is null where the mean size is within the margin. Agreement between methods doesn't show that they're right.", "quantities": [{"quantity": "the energy to take up the last ligand from its acid, in eV", "methods_and_checks": ["A model of a step in thermal atomic layer etching. Materials and reagents are varied systematically, so this pair needn't be a known or workable etch. Each value is the energy of its equation's right side less the left, so a large positive one is a very unfavourable step. What isn't in square brackets is a gas. Each gas is the one written molecule, though some would condense or form dimers, as those of Al and Ga do strongly. Plane-wave PAW DFT, with no zero-point terms. Learned potentials proposed the structures, r²SCAN+rVV10 converged them, and any other method is a single point on those. RPBE has no dispersion term, so can put a state that dispersion binds, as it does a large adsorbed molecule, far too high. This sort missed our check against the temperatures at which chlorosilanes and TiCl₄ begin to etch fluoride powders, which tests only an order. Over 17 cases, the energy of an atom's whole removal from one flat face in r²SCAN+rVV10 put 28 of 38 like pairs (74%) in the measured order, where the mark was 75% and chance gives 50%. Those cases rest on seven slabs, and no other ligand or sort of surface was tested. With two or more ligands on the atom, one search alone can miss a far lower form. "], "members": [{"member": "CoCl₂", "note": "[surface] + H(Me₂amd) → [Co with 1 Me₂amd] + HCl. In r²SCAN+rVV10 another spin of the surface lies within 0.3 eV, which the other methods didn't calculate and may prefer. Me₂amd is N,N'-dimethylacetamidinate. HSE06-D3(BJ) and rev-vdW-DF2 are less sure here.", "r²SCAN+rVV10": 0.17, "HSE06-D3(BJ)": 0.27, "rev-vdW-DF2": 0.12, "RPBE": 0.75}, {"member": "MgCl₂", "note": "[surface] + H(Me₂amd) → [Mg with 1 Me₂amd] + HCl. Me₂amd is N,N'-dimethylacetamidinate.", "r²SCAN+rVV10": 0.41, "HSE06-D3(BJ)": 0.41, "rev-vdW-DF2": 0.37, "RPBE": 0.89, "ωB97M-V": 0.33}, {"member": "MnCl₂", "note": "[surface] + H(Me₂amd) → [Mn with 1 Me₂amd] + HCl. Me₂amd is N,N'-dimethylacetamidinate.", "r²SCAN+rVV10": 0.45, "HSE06-D3(BJ)": 0.5, "rev-vdW-DF2": 0.41, "RPBE": 0.95, "ωB97M-V": 0.42}, {"member": "NiCl₂", "note": "[surface] + H(Me₂amd) → [Ni with 1 Me₂amd] + HCl. Me₂amd is N,N'-dimethylacetamidinate. rev-vdW-DF2 is less sure here.", "r²SCAN+rVV10": 0.05, "HSE06-D3(BJ)": 0.15, "rev-vdW-DF2": -0.01, "RPBE": 0.66}], "agreement": {"margin": 0.03, "all methods but RPBE": {"on_each_member's_sign": {"agree": 3, "disagree": 0, "too_close_to_tell": 1}, "on_each_pair's_order": {"agree": 6, "disagree": 0}}, "all methods": {"on_each_member's_sign": {"agree": 3, "disagree": 0, "too_close_to_tell": 1}, "on_each_pair's_order": {"agree": 6, "disagree": 0}}, "HSE06-D3(BJ) against r²SCAN+rVV10": {"on_each_member's_sign": {"agree": 4, "disagree": 0}, "on_each_pair's_order": {"agree": 6, "disagree": 0}, "mean_difference": 0.0625, "mean_absolute_difference_as_percent_of_the_mean_size": 23.1, "mean_absolute_difference_in_changes_between_members_as_percent_of_their_mean_size": 24.3}, "rev-vdW-DF2 against r²SCAN+rVV10": {"on_each_member's_sign": {"agree": 3, "disagree": 0, "too_close_to_tell": 1}, "on_each_pair's_order": {"agree": 6, "disagree": 0}, "mean_difference": -0.0475, "mean_absolute_difference_as_percent_of_the_mean_size": 17.6, "mean_absolute_difference_in_changes_between_members_as_percent_of_their_mean_size": 4.9}, "ωB97M-V against r²SCAN+rVV10": {"on_each_member's_sign": {"agree": 2, "disagree": 0}, "on_each_pair's_order": {"agree": 1, "disagree": 0}, "mean_difference": -0.055, "mean_absolute_difference_as_percent_of_the_mean_size": 12.8, "mean_absolute_difference_in_changes_between_members_as_percent_of_their_mean_size": 125.0}, "RPBE against r²SCAN+rVV10": {"on_each_member's_sign": {"agree": 4, "disagree": 0}, "on_each_pair's_order": {"agree": 6, "disagree": 0}, "mean_difference": 0.542, "mean_absolute_difference_as_percent_of_the_mean_size": 200.9, "mean_absolute_difference_in_changes_between_members_as_percent_of_their_mean_size": 32.6}}}, {"quantity": "the energy for the atom to leave with its ligands, in eV", "methods_and_checks": ["A model of a step in thermal atomic layer etching. Materials and reagents are varied systematically, so this pair needn't be a known or workable etch. Each value is the energy of its equation's right side less the left, so a large positive one is a very unfavourable step. What isn't in square brackets is a gas. Each gas is the one written molecule, though some would condense or form dimers, as those of Al and Ga do strongly. Plane-wave PAW DFT, with no zero-point terms. Learned potentials proposed the structures, r²SCAN+rVV10 converged them, and any other method is a single point on those. RPBE has no dispersion term, so can put a state that dispersion binds, as it does a large adsorbed molecule, far too high. This sort missed our check against the temperatures at which chlorosilanes and TiCl₄ begin to etch fluoride powders, which tests only an order. Over 17 cases, the energy of an atom's whole removal from one flat face in r²SCAN+rVV10 put 28 of 38 like pairs (74%) in the measured order, where the mark was 75% and chance gives 50%. Those cases rest on seven slabs, and no other ligand or sort of surface was tested. With two or more ligands on the atom, one search alone can miss a far lower form. "], "members": [{"member": "CoCl₂", "note": "[Co with 1 Me₂amd] → [vacancy] + CoCl(Me₂amd). In r²SCAN+rVV10 another spin of the surface lies within 0.3 eV, which the other methods didn't calculate and may prefer. HSE06-D3(BJ) and rev-vdW-DF2 are less sure here.", "r²SCAN+rVV10": 2.76, "HSE06-D3(BJ)": 2.87, "rev-vdW-DF2": 2.08, "RPBE": 0.36}, {"member": "MgCl₂", "note": "[Mg with 1 Me₂amd] → [vacancy] + MgCl(Me₂amd).", "r²SCAN+rVV10": 3.08, "HSE06-D3(BJ)": 3.17, "rev-vdW-DF2": 2.79, "RPBE": 1.3, "ωB97M-V": 3.19}, {"member": "MnCl₂", "note": "[Mn with 1 Me₂amd] → [vacancy] + MnCl(Me₂amd).", "r²SCAN+rVV10": 2.73, "HSE06-D3(BJ)": 2.89, "rev-vdW-DF2": 2.26, "RPBE": 0.62, "ωB97M-V": 3.02}, {"member": "NiCl₂", "note": "[Ni with 1 Me₂amd] → [vacancy] + NiCl(Me₂amd). rev-vdW-DF2 is less sure here.", "r²SCAN+rVV10": 3.43, "HSE06-D3(BJ)": 3.26, "rev-vdW-DF2": 2.85, "RPBE": 0.96}], "agreement": {"margin": 0.03, "all methods but RPBE": {"on_each_member's_sign": {"agree": 4, "disagree": 0}, "on_each_pair's_order": {"agree": 5, "disagree": 0, "too_close_to_tell": 1}}, "all methods": {"on_each_member's_sign": {"agree": 4, "disagree": 0}, "on_each_pair's_order": {"agree": 4, "disagree": 1, "too_close_to_tell": 1}}, "HSE06-D3(BJ) against r²SCAN+rVV10": {"on_each_member's_sign": {"agree": 4, "disagree": 0}, "on_each_pair's_order": {"agree": 5, "disagree": 0, "too_close_to_tell": 1}, "mean_difference": 0.0475, "mean_absolute_difference_as_percent_of_the_mean_size": 4.4, "mean_absolute_difference_in_changes_between_members_as_percent_of_their_mean_size": 41.7}, "rev-vdW-DF2 against r²SCAN+rVV10": {"on_each_member's_sign": {"agree": 4, "disagree": 0}, "on_each_pair's_order": {"agree": 5, "disagree": 0, "too_close_to_tell": 1}, "mean_difference": -0.505, "mean_absolute_difference_as_percent_of_the_mean_size": 16.8, "mean_absolute_difference_in_changes_between_members_as_percent_of_their_mean_size": 52.9}, "ωB97M-V against r²SCAN+rVV10": {"on_each_member's_sign": {"agree": 2, "disagree": 0}, "on_each_pair's_order": {"agree": 1, "disagree": 0}, "mean_difference": 0.2, "mean_absolute_difference_as_percent_of_the_mean_size": 6.9, "mean_absolute_difference_in_changes_between_members_as_percent_of_their_mean_size": 51.4}, "RPBE against r²SCAN+rVV10": {"on_each_member's_sign": {"agree": 4, "disagree": 0}, "on_each_pair's_order": {"agree": 4, "disagree": 1, "too_close_to_tell": 1}, "mean_difference": -2.19, "mean_absolute_difference_as_percent_of_the_mean_size": 73.0, "mean_absolute_difference_in_changes_between_members_as_percent_of_their_mean_size": 97.5}}}, {"quantity": "the energy of the whole removal from this site, in eV", "methods_and_checks": ["A model of a step in thermal atomic layer etching. Materials and reagents are varied systematically, so this pair needn't be a known or workable etch. Each value is the energy of its equation's right side less the left, so a large positive one is a very unfavourable step. What isn't in square brackets is a gas. Each gas is the one written molecule, though some would condense or form dimers, as those of Al and Ga do strongly. Plane-wave PAW DFT, with no zero-point terms. Learned potentials proposed the structures, r²SCAN+rVV10 converged them, and any other method is a single point on those. RPBE has no dispersion term, so can put a state that dispersion binds, as it does a large adsorbed molecule, far too high. This sort missed our check against the temperatures at which chlorosilanes and TiCl₄ begin to etch fluoride powders, which tests only an order. Over 17 cases, the energy of an atom's whole removal from one flat face in r²SCAN+rVV10 put 28 of 38 like pairs (74%) in the measured order, where the mark was 75% and chance gives 50%. Those cases rest on seven slabs, and no other ligand or sort of surface was tested. With two or more ligands on the atom, one search alone can miss a far lower form. "], "members": [{"member": "CoCl₂", "note": "[surface] + H(Me₂amd) → [vacancy] + CoCl(Me₂amd) + HCl. HSE06-D3(BJ) and rev-vdW-DF2 are less sure here.", "r²SCAN+rVV10": 2.94, "HSE06-D3(BJ)": 3.14, "rev-vdW-DF2": 2.2, "RPBE": 1.11, "ωB97M-V": 3.23}, {"member": "MgCl₂", "note": "[surface] + H(Me₂amd) → [vacancy] + MgCl(Me₂amd) + HCl.", "r²SCAN+rVV10": 3.48, "HSE06-D3(BJ)": 3.59, "rev-vdW-DF2": 3.16, "RPBE": 2.19, "ωB97M-V": 3.52}, {"member": "MnCl₂", "note": "[surface] + H(Me₂amd) → [vacancy] + MnCl(Me₂amd) + HCl.", "r²SCAN+rVV10": 3.19, "HSE06-D3(BJ)": 3.39, "rev-vdW-DF2": 2.67, "RPBE": 1.57, "ωB97M-V": 3.43}, {"member": "NiCl₂", "note": "[surface] + H(Me₂amd) → [vacancy] + NiCl(Me₂amd) + HCl. rev-vdW-DF2 is less sure here.", "r²SCAN+rVV10": 3.48, "HSE06-D3(BJ)": 3.41, "rev-vdW-DF2": 2.84, "RPBE": 1.62, "ωB97M-V": 3.58}], "agreement": {"margin": 0.03, "all methods but RPBE": {"on_each_member's_sign": {"agree": 4, "disagree": 0}, "on_each_pair's_order": {"agree": 4, "disagree": 1, "too_close_to_tell": 1}}, "all methods": {"on_each_member's_sign": {"agree": 4, "disagree": 0}, "on_each_pair's_order": {"agree": 4, "disagree": 1, "too_close_to_tell": 1}}, "HSE06-D3(BJ) against r²SCAN+rVV10": {"on_each_member's_sign": {"agree": 4, "disagree": 0}, "on_each_pair's_order": {"agree": 4, "disagree": 0, "too_close_to_tell": 2}, "mean_difference": 0.11, "mean_absolute_difference_as_percent_of_the_mean_size": 4.4, "mean_absolute_difference_in_changes_between_members_as_percent_of_their_mean_size": 47.1}, "rev-vdW-DF2 against r²SCAN+rVV10": {"on_each_member's_sign": {"agree": 4, "disagree": 0}, "on_each_pair's_order": {"agree": 5, "disagree": 0, "too_close_to_tell": 1}, "mean_difference": -0.555, "mean_absolute_difference_as_percent_of_the_mean_size": 17.0, "mean_absolute_difference_in_changes_between_members_as_percent_of_their_mean_size": 72.3}, "ωB97M-V against r²SCAN+rVV10": {"on_each_member's_sign": {"agree": 4, "disagree": 0}, "on_each_pair's_order": {"agree": 5, "disagree": 0, "too_close_to_tell": 1}, "mean_difference": 0.168, "mean_absolute_difference_as_percent_of_the_mean_size": 5.1, "mean_absolute_difference_in_changes_between_members_as_percent_of_their_mean_size": 46.6}, "RPBE against r²SCAN+rVV10": {"on_each_member's_sign": {"agree": 4, "disagree": 0}, "on_each_pair's_order": {"agree": 5, "disagree": 0, "too_close_to_tell": 1}, "mean_difference": -1.65, "mean_absolute_difference_as_percent_of_the_mean_size": 50.4, "mean_absolute_difference_in_changes_between_members_as_percent_of_their_mean_size": 100.5}}}, {"quantity": "the energy of the whole removal from the bulk crystal, in eV", "methods_and_checks": ["A model of a step in thermal atomic layer etching. Materials and reagents are varied systematically, so this pair needn't be a known or workable etch. Each value is the energy of its equation's right side less the left, so a large positive one is a very unfavourable step. What isn't in square brackets is a gas. Each gas is the one written molecule, though some would condense or form dimers, as those of Al and Ga do strongly. Plane-wave PAW DFT, with no zero-point terms. Learned potentials proposed the structures, r²SCAN+rVV10 converged them, and any other method is a single point on those. RPBE has no dispersion term, so can put a state that dispersion binds, as it does a large adsorbed molecule, far too high. This sort missed our check against the temperatures at which chlorosilanes and TiCl₄ begin to etch fluoride powders, which tests only an order. Over 17 cases, the energy of an atom's whole removal from one flat face in r²SCAN+rVV10 put 28 of 38 like pairs (74%) in the measured order, where the mark was 75% and chance gives 50%. Those cases rest on seven slabs, and no other ligand or sort of surface was tested. With two or more ligands on the atom, one search alone can miss a far lower form. "], "members": [{"member": "CoCl₂", "note": "[Co's share of the crystal] + H(Me₂amd) → CoCl(Me₂amd) + HCl.", "r²SCAN+rVV10": 2.39, "HSE06-D3(BJ)": 2.47, "rev-vdW-DF2": 1.96, "RPBE": 1.0, "ωB97M-V": 2.5}, {"member": "MgCl₂", "note": "[Mg's share of the crystal] + H(Me₂amd) → MgCl(Me₂amd) + HCl.", "r²SCAN+rVV10": 2.8, "HSE06-D3(BJ)": 2.89, "rev-vdW-DF2": 2.51, "RPBE": 1.73, "ωB97M-V": 2.83}, {"member": "MnCl₂", "note": "[Mn's share of the crystal] + H(Me₂amd) → MnCl(Me₂amd) + HCl.", "r²SCAN+rVV10": 2.67, "HSE06-D3(BJ)": 2.79, "rev-vdW-DF2": 2.26, "RPBE": 1.36, "ωB97M-V": 2.82}, {"member": "NiCl₂", "note": "[Ni's share of the crystal] + H(Me₂amd) → NiCl(Me₂amd) + HCl.", "r²SCAN+rVV10": 2.67, "HSE06-D3(BJ)": 2.66, "rev-vdW-DF2": 2.12, "RPBE": 1.12, "ωB97M-V": 2.74}], "agreement": {"margin": 0.03, "all methods but RPBE": {"on_each_member's_sign": {"agree": 4, "disagree": 0}, "on_each_pair's_order": {"agree": 4, "disagree": 0, "too_close_to_tell": 2}}, "all methods": {"on_each_member's_sign": {"agree": 4, "disagree": 0}, "on_each_pair's_order": {"agree": 4, "disagree": 0, "too_close_to_tell": 2}}, "HSE06-D3(BJ) against r²SCAN+rVV10": {"on_each_member's_sign": {"agree": 4, "disagree": 0}, "on_each_pair's_order": {"agree": 5, "disagree": 0, "too_close_to_tell": 1}, "mean_difference": 0.07, "mean_absolute_difference_as_percent_of_the_mean_size": 2.8, "mean_absolute_difference_in_changes_between_members_as_percent_of_their_mean_size": 32.5}, "rev-vdW-DF2 against r²SCAN+rVV10": {"on_each_member's_sign": {"agree": 4, "disagree": 0}, "on_each_pair's_order": {"agree": 5, "disagree": 0, "too_close_to_tell": 1}, "mean_difference": -0.42, "mean_absolute_difference_as_percent_of_the_mean_size": 16.0, "mean_absolute_difference_in_changes_between_members_as_percent_of_their_mean_size": 65.0}, "ωB97M-V against r²SCAN+rVV10": {"on_each_member's_sign": {"agree": 4, "disagree": 0}, "on_each_pair's_order": {"agree": 4, "disagree": 0, "too_close_to_tell": 2}, "mean_difference": 0.09, "mean_absolute_difference_as_percent_of_the_mean_size": 3.4, "mean_absolute_difference_in_changes_between_members_as_percent_of_their_mean_size": 32.5}, "RPBE against r²SCAN+rVV10": {"on_each_member's_sign": {"agree": 4, "disagree": 0}, "on_each_pair's_order": {"agree": 5, "disagree": 0, "too_close_to_tell": 1}, "mean_difference": -1.33, "mean_absolute_difference_as_percent_of_the_mean_size": 50.5, "mean_absolute_difference_in_changes_between_members_as_percent_of_their_mean_size": 123.6}}}]}